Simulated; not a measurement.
{"formula": "NbFeSb", "space_group": "F-43m", "property": "point defect", "of": {"defect": "Se on Sb's site"}, "method": {"name": "r²SCAN supercell at one k-point, searched from several starting structures in PBEsol, corrected for its size, and set against HSE06's band edges", "program": "VASP 6.6.1, with our DFT code for the band edges and the permittivity, and pydefect 0.10.1 for the correction"}, "notes": ["Charges from +1 to −1 were calculated, in a supercell of 48 atoms whose images lie 10.3 Å apart. There, at one mean-value k-point, away from Γ, VASP relaxed ten defect structures with PBEsol, and then, with r²SCAN, the best at each charge that the defect held. A relaxation stops, often at its first step in the second functional, once it is predicted to gain under 4 meV more in the first or 8 meV in the second, and that gain is counted. One that runs out of steps may have up to 50 meV left. The size correction (after Kumagai and Oba) uses a static permittivity of 41.", "Only the nearest neighbours are listed, so longer bonds may be left out. HSE06 may make the gap of a non-magnetic compound of Fe far too wide, as it does pyrite's by over 1 eV, so levels may lie nearer one edge or both than is given. The edges' error also passes into the formation energies of charged states, and of those with a shallow or localised carrier."], "caution": "Some of these results are doubtful; see the notes after them.", "structure": {"cell": {"a": 5.925}, "sites": [["Nb", "4a", 0, 0, 0], ["Fe", "4c", 0.25, 0.25, 0.25], ["Sb", "4b", 0.5, 0.5, 0.5]], "relaxed_in": "r²SCAN", "starting_structure": "a calculated one from the Materials Project"}, "values": {"host_band_gap_eV": 1.26, "stable_charges": [1, 0], "transition_levels": [{"charges": "+1/0", "above_valence_band_eV": 1.26, "below_conduction_band_eV": 0.0, "kind": "shallow donor"}], "formation_energy_with_fermi_level_at_valence_band_top_eV": {"+1": 0.65, "0": 1.91}, "formation_energy_with_fermi_level_in_mid_gap_eV": 1.28, "growth_for_these_energies": {"favours_the_defect": "most", "chemical_potentials_from_elements_at_0_K_eV": {"Se": -1.54, "Sb": -0.42}, "in_equilibrium_with": ["elemental Fe", "solid Nb₃Sb from the Materials Project", "solid Nb₃Se₄ from the Materials Project"]}}, "ground_state": {"method": "r²SCAN", "program": "our DFT code", "energy_above_hull_meV_per_atom": 0, "magnetic_order": "none"}, "notes_on_the_results": {"notes": ["Aligned by the mean electrostatic potential, HSE06's valence-band top lies 0.39 eV below r²SCAN's, and its conduction-band bottom 0.14 eV above r²SCAN's, whose gap is 0.73 eV with the supercell's settings. These values leave out spin–orbit coupling, which hardly changes the ground state's gap. Unless it is said below, a deep level stays put while those edges move, so its depth changes by that edge's shift.", "The level (+1/0) is shallow: no deeper state of its electron was found by a search that began in PBEsol, and a hydrogen-like model with a calculated band mass of 0.33 free-electron masses binds it by under 0.01 eV.", "At a charge of +1, it has 4 Fe at 2.47 Å and 6 Nb at 2.94 Å, where Sb had 4 Fe at 2.57 Å and 6 Nb at 2.96 Å.", "This method can miss carriers that trap themselves on low-spin Co in its oxides, so it may miss one on Fe here, and a shallow level may in truth be deep. At a charge of −1 the extra electrons spread widely from each of the search's usual starting structures that settled in PBEsol, whose conduction band lies too low. So four distorted starting structures were relaxed again at a k-point where that band lies 0.50 eV higher. None gave a settled structure with those electrons localised in the gap. A DX centre isn't ruled out.", "The remaining notes are on the crystal's structure and ground state.", "Without spin–orbit coupling, a narrow gap in r²SCAN of a compound of Sb, Te, Hg or Tl can be too wide as well as too narrow."], "on_the_method": {"known_error": "Twenty donors' levels were 0.15 eV from measured ones on average, but the seven deeper than 0.1 eV were 0.4 off and the worst 1.4; formation energies were 0.5 eV off for Schottky and Frenkel pairs, nearly all in halides, and a like calculation of neutral oxygen vacancies was 0.8 eV off."}}, "run_times": {"this_property": ["Our DFT code, r²SCAN single point (3 atoms, 6×6×6 k-mesh): 4 s on 4 vCPUs (AMD EPYC).", "Our DFT code, HSE06 single point with band energies (3 atoms, 7×7×7 k-mesh, bands at 4 k-points): 35 s on 16 vCPUs (AMD EPYC).", "Our DFT code, r²SCAN single point with band energies (3 atoms, 7×7×7 k-mesh, bands at 4 k-points): 4 s on 4 vCPUs (AMD EPYC).", "Our DFT code, r²SCAN DFPT Γ-point phonons, permittivity and Born charges with their ground state (3 atoms, 432 k-points, further k-points of its own for the field's response): 15 s on 4 vCPUs (AMD EPYC).", "pydefect, finite-size charge corrections, 9 runs: 2 s each on 4 vCPUs (AMD EPYC), summing to 18 s.", "Its runs, timed or not, include those on the perfect crystal, and any on an element, but not those behind its hull of competing phases."]}}